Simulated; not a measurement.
{"formula": "Hf2PdAg3", "space_group": "P4mm", "property": "altermagnetism and spin splitting", "method": {"name": "r²SCAN", "program": "dft", "known_error": "Its classing of a given order agreed with a second analysis for all 137 antiferromagnets in our tests, so it is as sure as the calculated order and structure."}, "notes": ["The values leave out spin–orbit coupling.", "The remaining notes are on the crystal's structure and ground state.", "r²SCAN can give a metal moments that are too large, or that the real one lacks, and can choose the wrong order."], "caution": "The crystal's structure or ground state is in some doubt; see the notes after the results.", "structure": {"cell": {"a": 3.496, "c": 8.822}, "sites": [["Hf", "1a", 0, 0, 0], ["Hf", "1b", 0.5, 0.5, 0.4841], ["Pd", "1a", 0, 0, 0.3344], ["Ag", "1a", 0, 0, 0.6636], ["Ag", "1b", 0.5, 0.5, 0.1655], ["Ag", "1b", 0.5, 0.5, 0.824]], "relaxed_in": "r²SCAN", "starting_structure": "a calculated one from the Open Quantum Materials Database"}, "values": {"is_altermagnet": false, "largest_spin_moment_within_a_sphere_μB": 0.18}, "ground_state": {"method": "r²SCAN", "program": "dft", "energy_above_hull_meV_per_atom": 40, "magnetic_order": "antiferromagnetic", "kind_of_order_is_decided_in_this_method": false}, "notes_on_the_results": {"notes": ["In the calculated order, spins are parallel out to 7.82 Å, and opposed in all of the Hf1–Hf1 pairs at 8.82 Å and in all at 9.49 Å. An element's sites are numbered as they come in the structure. The real crystal's pattern can be another.", "It isn't an altermagnet, since a translation takes one spin's atoms to the other's, which makes the two spins' bands the same at every k-point. None of the orders that were searched is one.", "The remaining notes are on the crystal's structure and ground state.", "The magnetic order is undecided, since the lowest states are too close to rank with confidence."]}}